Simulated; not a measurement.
{"formula": "Cs2Nb4O11", "space_group": "Imma", "property": "electric field gradients and quadrupole couplings", "method": {"name": "r²SCAN", "program": "dft", "known_error": "In our tests on 74 crystals, 83 quadrupole couplings of various elements lay typically 10% from the measured ones, and within 25% four times in five, though small ones can be far off."}, "notes": ["The gradients are for atoms at rest. Vzz is the tensor's principal value of largest size. A coupling is the size of eQVzz/h, for the isotope's tabulated quadrupole moment Q (Stone, IAEA, INDC(NDS)-0833, 2021). A site's number counts its element's sites in the structure's order.", "The remaining notes are on the crystal's structure and ground state.", "In a wide-gap oxide of Ti, V, Nb, Ta, Mo or W, the gap in r²SCAN is typically 0 to 15% below the measured edge of absorption, by our tests."], "caution": "Some of these results are doubtful; see the notes after them.", "values": {"sites": {"Cs1": {"Vzz_1e21_V_per_m2": 1.64, "asymmetry": 0.04, "isotope": "133Cs", "quadrupole_coupling_size_MHz": 0.136, "highest_NQR_line_MHz": 0.029}, "Cs2": {"Vzz_1e21_V_per_m2": 8.63, "asymmetry": 0.07, "isotope": "133Cs", "quadrupole_coupling_size_MHz": 0.716, "highest_NQR_line_MHz": 0.153}, "Nb1": {"Vzz_1e21_V_per_m2": 6.84, "asymmetry": 0.19, "Vzz_axis": "towards a neighbouring O", "isotope": "93Nb", "quadrupole_coupling_size_MHz": 52.9, "highest_NQR_line_MHz": 8.8}, "Nb2": {"Vzz_1e21_V_per_m2": 1.99, "asymmetry": 0.42, "Vzz_axis": "along a", "isotope": "93Nb", "quadrupole_coupling_size_MHz": 15.4, "highest_NQR_line_MHz": 2.53}, "Nb3": {"Vzz_1e21_V_per_m2": -11.2, "asymmetry": 0.78, "Vzz_axis": "at 80° to its shortest bond (to O)", "isotope": "93Nb", "quadrupole_coupling_size_MHz": 86.4, "highest_NQR_line_MHz": 13.7}, "Nb4": {"Vzz_1e21_V_per_m2": -3.94, "asymmetry": 0.22, "Vzz_axis": "along a", "isotope": "93Nb", "quadrupole_coupling_size_MHz": 30.5, "highest_NQR_line_MHz": 5.06}, "Nb5": {"Vzz_1e21_V_per_m2": 8.83, "asymmetry": 0.07, "Vzz_axis": "towards a neighbouring O", "isotope": "93Nb", "quadrupole_coupling_size_MHz": 68.4, "highest_NQR_line_MHz": 11.4}, "O1": {"Vzz_1e21_V_per_m2": -0.6, "asymmetry": 0.84, "isotope": "17O", "quadrupole_coupling_size_MHz": 0.372, "highest_NQR_line_MHz": 0.101}, "O2": {"Vzz_1e21_V_per_m2": 1.5, "asymmetry": 0.14, "isotope": "17O", "quadrupole_coupling_size_MHz": 0.926, "highest_NQR_line_MHz": 0.277}, "O3": {"Vzz_1e21_V_per_m2": -1.8, "asymmetry": 0.41, "isotope": "17O", "quadrupole_coupling_size_MHz": 1.11, "highest_NQR_line_MHz": 0.323}, "O4": {"Vzz_1e21_V_per_m2": 1.71, "asymmetry": 0.97, "isotope": "17O", "quadrupole_coupling_size_MHz": 1.06, "highest_NQR_line_MHz": 0.28}, "O5": {"Vzz_1e21_V_per_m2": -2.49, "asymmetry": 0.62, "isotope": "17O", "quadrupole_coupling_size_MHz": 1.54, "highest_NQR_line_MHz": 0.434}, "O6": {"Vzz_1e21_V_per_m2": -0.92, "asymmetry": 0.4, "isotope": "17O", "quadrupole_coupling_size_MHz": 0.569, "highest_NQR_line_MHz": 0.166}, "O7": {"Vzz_1e21_V_per_m2": -1.74, "asymmetry": 0.91, "isotope": "17O", "quadrupole_coupling_size_MHz": 1.07, "highest_NQR_line_MHz": 0.288}, "O8": {"Vzz_1e21_V_per_m2": -1.32, "asymmetry": 0.3, "isotope": "17O", "quadrupole_coupling_size_MHz": 0.819, "highest_NQR_line_MHz": 0.241}}}, "structure": {"cell": {"a": 7.456, "b": 29.029, "c": 10.566}, "sites": [["Cs", "8h", 0, 0.0576, 0.3756], ["Cs", "8h", 0, 0.1741, 0.6048], ["Nb", "4a", 0, 0, 0], ["Nb", "4e", 0, 0.25, 0.0199], ["Nb", "8g", 0.25, 0.1884, 0.25], ["Nb", "8g", 0.25, 0.5616, 0.25], ["Nb", "8h", 0, 0.1247, 0.9889], ["O", "8h", 0, 0.065, 0.6897], ["O", "8h", 0, 0.0655, 0.0623], ["O", "8h", 0, 0.197, 0.2999], ["O", "8h", 0, 0.198, 0.9221], ["O", "8i", 0.2024, 0.25, 0.126], ["O", "16j", 0.1861, 0.0163, 0.8762], ["O", "16j", 0.1858, 0.1131, 0.8738], ["O", "16j", 0.1889, 0.1497, 0.1174]], "relaxed_in": "r²SCAN", "starting_structure": "a calculated one from the Materials Cloud three-dimensional crystals database, as copied in the data set Massive Atomic Diversity"}, "ground_state": {"method": "r²SCAN", "program": "dft", "energy_above_hull_meV_per_atom": 0, "magnetic_order": "none"}, "notes_on_the_results": {"notes": ["By Löwdin's projections, Nb1's d orbitals hold 2.97 electrons, and dxy + dx²−y² − (dxz + dyz)/2 − dz² is +0.05, with z along the axis of Vzz; Nb3's d orbitals hold 3.06 electrons, and dxy + dx²−y² − (dxz + dyz)/2 − dz² is −0.02, with z along the axis of Vzz; Nb5's d orbitals hold 3.01 electrons, and dxy + dx²−y² − (dxz + dyz)/2 − dz² is +0.04, with z along the axis of Vzz. These counts move charge from anions to cations, so they compare only between sites with like neighbours, and to about 0.03 electron. A positive imbalance makes Vzz more positive, but uneven p orbitals, which aren't counted, often outweigh it.", "Where the asymmetry is near 1, Vzz's sign and axis say little."]}, "run_times": {"this_property": ["r²SCAN single point with electric field gradients (68 atoms, 36 k-points): 24 s on 16 vCPUs (AMD EPYC).", "r²SCAN single point (68 atoms, 36 k-points): 36 s on 16 vCPUs (AMD EPYC).", "Together these used 16 vCPU-minutes."]}}